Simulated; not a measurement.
{"formula": "CsCuO", "space_group": "Cmcm", "property": "lattice thermal conductivity", "of": {"temperature_K": 300}, "method": {"name": "the phonons' Boltzmann equation with three-phonon, four-phonon and isotope scattering, and wave-like tunnelling between branches, on forces from r²SCAN+rVV10", "program": "The DFT code, phono3py 4.13 and FourPhonon 1.3, with our own scripts for the force constants", "known_error": "In our test of r²SCAN near 300 K on 7 crystals with such strongly damped phonons, it was typically a factor of 1.4 from the measured value, and mostly too low."}, "notes": ["The conductivity is a mean over directions, for the perfect lattice as it is at 0 K, whether or not that survives to this temperature.", "The force constants were fitted to the forces in 156 randomly displaced supercells, with Born charges found by perturbation theory with r²SCAN.", "The strongest bonds set the cubic forces' share, which says little of a loosely held atom.", "The carriers' medians are weighted by the heat that each mode carries, and that of the free path needn't be the product of the other two. These medians follow whichever modes still carry the heat, so more scattering can raise them.", "The carriers' speed along a direction is only its part that way, and the figures that name no direction are of the mean.", "Branches are counted from the lowest at each wavevector.", "The phonons' mesh has 2,002 wavevectors, and a listed mode's share of the heat is that of all its equivalent wavevectors together. The modes nearest Γ also stand for the longer waves that the mesh misses, so their shares, and those of the lowest frequencies, depend on the mesh. The four-phonon rates are sampled at random, so the lifetime and share of a mode that is scattered mostly that way can be far off.", "Tunnelling between branches is in the conductivity, and is left out of the shares of the heat and of the medians.", "Wavevectors q are in the reciprocal axes of the conventional cell.", "The remaining notes are on the crystal's structure and ground state.", "r²SCAN+rVV10 puts Cu's and Ag's filled d levels too high, so such a compound's gap is typically 0.8 to 1.5 eV too narrow, and can close."], "caution": "Some of these results are doubtful; see the notes after them.", "values": {"conductivity_W_per_m_K": 1.5, "conductivity_by_axis_W_per_m_K": {"a": 1.3, "b": 0.8, "c": 2.5}, "isotopically_pure_conductivity_W_per_m_K": 1.6, "conductivity_in_100_nm_grains_W_per_m_K": 1.3, "conductivity_by_axis_within_one_100_nm_grain_W_per_m_K": {"a": 1.0, "b": 0.59, "c": 2.4}, "frequency_below_which_heat_is_carried_in_100_nm_grains_cm-1": {"50%": 48, "90%": 231}, "percent_of_heat_by_the_lowest_three_branches_in_100_nm_grains": 50, "lattice_thermal_diffusivity_mm2_per_s": 1.1, "isochoric_heat_capacity_MJ_per_m3_K": 1.44, "heat_carriers": {"median_free_path_nm": 6.9, "median_speed_km_per_s": 1.5, "median_lifetime_ps": 4.7, "percent_of_heat_capacity_that_carries_half_the_heat": 5.0}, "heat_carriers_along_the_best_direction": {"median_speed_km_per_s": 1.7, "median_lifetime_ps": 1.5, "percent_of_heat_capacity_that_carries_half_the_heat": 6.6}, "heat_carriers_along_the_worst_direction": {"median_speed_km_per_s": 1.1, "median_lifetime_ps": 14, "percent_of_heat_capacity_that_carries_half_the_heat": 0.37}, "frequency_below_which_heat_is_carried_cm-1": {"50%": 37, "90%": 219}, "percent_of_heat_by_frequency_cm-1": {"0 to 25": 32, "25 to 50": 26, "50 to 75": 12, "75 to 100": 4, "100 to 125": 3, "125 to 150": 0, "150 to 175": 5, "175 to 200": 3, "200 to 225": 4, "225 to 250": 5, "over 250": 5}, "percent_of_heat_by_branch": {"1": 20, "2": 20, "3": 17, "4": 4, "5": 5, "6": 4, "7 to 18": 30}, "modes_that_carry_the_most_heat": [{"branch": 3, "at": "q = (0, 1/7, 0)", "equivalent_wavevectors": 2, "frequency_cm-1": 11, "speed_km_per_s": 2.4, "lifetime_ps": 100, "percent_of_heat": 2.1}, {"branch": 2, "at": "q = (1/11, 0, 0)", "equivalent_wavevectors": 2, "frequency_cm-1": 6, "speed_km_per_s": 1.1, "lifetime_ps": 380, "percent_of_heat": 2.0}, {"branch": 3, "at": "q = (1/11, 1/7, 0)", "equivalent_wavevectors": 4, "frequency_cm-1": 20, "speed_km_per_s": 3.1, "lifetime_ps": 27, "percent_of_heat": 1.7}, {"branch": 2, "at": "q = (0, 1/7, 0)", "equivalent_wavevectors": 2, "frequency_cm-1": 5, "speed_km_per_s": 1.2, "lifetime_ps": 300, "percent_of_heat": 1.5}, {"branch": 3, "at": "q = (1/11, 0, 0)", "equivalent_wavevectors": 2, "frequency_cm-1": 17, "speed_km_per_s": 3.4, "lifetime_ps": 30, "percent_of_heat": 1.4}, {"branch": 3, "at": "q = (1/11, 1/7, 1/13)", "equivalent_wavevectors": 8, "frequency_cm-1": 23, "speed_km_per_s": 2.7, "lifetime_ps": 13, "percent_of_heat": 1.1}, {"branch": 1, "at": "q = (1/11, 0, 0)", "equivalent_wavevectors": 2, "frequency_cm-1": 5, "speed_km_per_s": 0.97, "lifetime_ps": 240, "percent_of_heat": 0.9}, {"branch": 3, "at": "q = (1/11, 0, 1/13)", "equivalent_wavevectors": 4, "frequency_cm-1": 21, "speed_km_per_s": 2.8, "lifetime_ps": 14, "percent_of_heat": 0.8}], "heat_capacity_weighted_anharmonic_linewidth_percent_of_frequency": 5.2, "cubic_forces_at_classical_thermal_displacements_percent_of_harmonic": 24, "four_phonon_percent_of_heat_carrying_phonons_scattering": 18, "tunnelling_percent_of_conductivity": 7}, "structure": {"cell": {"a": 5.958, "b": 10.303, "c": 4.925}, "sites": [["Cs", "4c", 0, 0.317, 0.25], ["Cu", "4a", 0, 0, 0], ["O", "4c", 0, 0.8709, 0.25]], "relaxed_in": "r²SCAN+rVV10", "starting_structure": "a measured one from the Crystallography Open Database"}, "ground_state": {"method": "r²SCAN+rVV10", "program": "dft", "energy_above_hull_meV_per_atom": 0, "magnetic_order": "none"}, "notes_on_the_results": {"notes": ["The conductivity would be 28% higher without four-phonon scattering, and 11% lower in the relaxation-time approximation.", "Our own correction for the longest sound waves, which phono3py's mesh samples poorly, gives 6% of the conductivity.", "The grains' walls are taken to scatter every phonon. The conductivity in grains includes 0.11 W/(m K) of tunnelling, which was calculated again with the walls' scattering added to the modes' widths. The values by axis within one grain include tunnelling.", "Tunnelling isn't calculated again for the mean values without four-phonon scattering and with one isotope of each element, but is held at 0.11 W/(m K).", "By the fitted force constants, the lowest optical mode at Γ is 45 cm⁻¹, moving the atoms mostly along c, with 50% of its kinetic energy on Cu, 37% on Cs and 13% on O; and the lowest mode of the waves that double the cell, at q = (1/2, 1/2, 0), is 23 cm⁻¹, moving the atoms mostly along c, with 46% of its kinetic energy on Cs, 44% on Cu and 10% on O. Under 40 cm⁻¹ the fit can be off by tens of cm⁻¹, and can hide a weak instability. A mode can be low because its atoms are heavy, so these shares needn't show which atom is held most loosely.", "At 300 K its phonons are strongly damped. Heat then also shifts their frequencies, which is left out, and can change the value by a third or more.", "A separate calculation of its harmonic spectrum, by frozen waves, found no imaginary mode at its own wavevectors."]}, "run_times": {"this_property": ["Drawing of randomly displaced supercells: 1 s on 4 vCPUs (Intel Xeon).", "r²SCAN+rVV10 single point, 102 runs: from 6 s (30 atoms, 9 k-points) to 16 s (30 atoms, 16 k-points) on 16 vCPUs (AMD EPYC), summing to 18 min.", "r²SCAN+rVV10 single point, 58 runs: from 12 s (18 atoms, 18 k-points) to 24 s (24 atoms, 12 k-points) on 4 vCPUs (AMD EPYC), summing to 17 min.", "r²SCAN DFPT permittivity and Born charges with their ground state (6 atoms, 160 k-points, further k-points of its own for the field's response): 12 s on 16 vCPUs (AMD EPYC).", "phono3py and FourPhonon, phonon Boltzmann transport with three-phonon scattering and randomly sampled four-phonon processes, after a fit of force constants to given forces (6 atoms, 2,002 three-phonon q-points): 4.5 min on 16 vCPUs (Intel Xeon).", "Together these used 7.3 vCPU-hours."]}}